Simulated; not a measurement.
{"formula": "ScHf5Ir6", "space_group": "Immm", "property": "electric field gradients and quadrupole couplings", "method": {"name": "r²SCAN", "program": "dft", "known_error": "These runs use's own PAW data, which differ from the ground state's."}, "notes": ["The gradients are for atoms at rest. Vzz is the tensor's principal value of largest size. A coupling is the size of eQVzz/h, for the isotope's tabulated quadrupole moment Q (Stone, IAEA, INDC(NDS)-0833, 2021). A site's number counts its element's sites in the structure's order.", "Spin–orbit coupling is left out, which can move the gradients at and beside Hf and Ir. In our tests it moved some heavy elements' by next to nothing, and Bi's in Bi₂Se₃ by over half."], "caution": "Some of these results are doubtful; see the notes after them.", "structure": {"cell": {"a": 4.401, "b": 7.2, "c": 13.046}, "sites": [["Sc", "2a", 0, 0, 0], ["Hf", "2d", 0.5, 0, 0.5], ["Hf", "4i", 0, 0, 0.3246], ["Hf", "4j", 0.5, 0, 0.1552], ["Ir", "4h", 0, 0.2295, 0.5], ["Ir", "8l", 0, 0.2619, 0.1679]], "relaxed_in": "r²SCAN", "starting_structure": "a calculated one from the Alexandria database"}, "values": {"sites": {"Sc": {"Vzz_1e21_V_per_m2": -1.62, "asymmetry": 0.44, "isotope": "45Sc", "quadrupole_coupling_size_MHz": 8.61, "highest_NQR_line_MHz": 1.81}, "Hf1": {"Vzz_1e21_V_per_m2": -5.06, "asymmetry": 0.72, "isotope": "177Hf", "quadrupole_coupling_size_MHz": 412, "highest_NQR_line_MHz": 83.5}, "Hf2": {"Vzz_1e21_V_per_m2": 1.73, "asymmetry": 0.44, "isotope": "177Hf", "quadrupole_coupling_size_MHz": 141, "highest_NQR_line_MHz": 29.7}, "Hf3": {"Vzz_1e21_V_per_m2": 9.37, "asymmetry": 0.71, "isotope": "177Hf", "quadrupole_coupling_size_MHz": 764, "highest_NQR_line_MHz": 155}, "Ir1": {"Vzz_1e21_V_per_m2": -12.6, "asymmetry": 0.15, "Vzz_axis": "along b", "isotope": "191Ir", "quadrupole_coupling_size_MHz": 248, "highest_NQR_line_MHz": 124}, "Ir2": {"Vzz_1e21_V_per_m2": -5.05, "asymmetry": 0.62, "Vzz_axis": "at 77° to its shortest bond (to Hf)", "isotope": "191Ir", "quadrupole_coupling_size_MHz": 99.7, "highest_NQR_line_MHz": 53.0}}}, "ground_state": {"method": "r²SCAN", "program": "dft", "energy_above_hull_meV_per_atom": 72, "magnetic_order": "none"}, "notes_on_the_results": {"notes": ["At Ir2, a coarser mesh of k-points changes the gradient by 6%.", "By Löwdin's projections in the DFT code, Ir1's d orbitals hold 7.99 electrons, and dxy + dx²−y² − (dxz + dyz)/2 − dz² is −0.11, with z along the axis of Vzz; Ir2's d orbitals hold 7.99 electrons, and dxy + dx²−y² − (dxz + dyz)/2 − dz² is −0.11, with z along the axis of Vzz. These counts move charge from anions to cations, so they compare only between sites with like neighbours, and to about 0.03 electron. A positive imbalance makes Vzz more positive, but uneven p orbitals, which aren't counted, often outweigh it.", "The gradient at Ir1 and Ir2 is less sure than the known error says.", "At Sc, Hf1, Hf2 and Hf3, a coarser mesh of k-points may change the gradient by up to a quarter, or by 0.04 × 10²¹ V/m² where it is small."]}, "run_times": {"this_property": ["r²SCAN single point with electric field gradients (12 atoms, 960 k-points): 3.1 min on 4 vCPUs (Intel Xeon).", "r²SCAN single point with electric field gradients on a coarser k-mesh as a check (12 atoms, 480 k-points): 2.2 min on 4 vCPUs (Intel Xeon).", "r²SCAN single point (12 atoms, 480 k-points): 16 s on 16 vCPUs (AMD EPYC).", "Together these used 25 vCPU-minutes."]}}